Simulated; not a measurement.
{"formula": "Y2O2(CN2)", "space_group": "P-3m1", "property": "spin–orbit splittings at the band edges", "method": {"name": "r²SCAN with spin–orbit coupling", "program": "dft", "known_error": "In our tests on 11 semiconductors with no atom heavier than tellurium, r²SCAN's split-off energies were typically 5% under the measured ones (in Carrier and Wei, arXiv:cond-mat/0403409), while its gaps are usually too narrow, and its spin splittings have had only one test against measurement (Sakano et al., arXiv:1205.3005)."}, "notes": ["The bands, and so the gap, were made self-consistent with spin–orbit coupling, with no atom moved.", "The crystal has an inversion, which with time reversal keeps every level twofold, so no band's spins are split.", "The remaining notes are on the crystal's structure and ground state.", "The gap in r²SCAN is typically 20 to 30% too narrow, by our tests."], "structure": {"cell": {"a": 3.708, "c": 8.18}, "sites": [["Y", "2d", "1/3", "2/3", 0.3226], ["C", "1a", 0, 0, 0], ["O", "2d", "1/3", "2/3", 0.6033], ["N", "2c", 0, 0, 0.15]], "relaxed_in": "r²SCAN", "starting_structure": "a calculated one from the Materials Project"}, "values": {"r²SCAN_gap_without_the_coupling_eV": 4.37, "r²SCAN_gap_with_the_coupling_eV": 4.37, "valence_top_at": "Γ", "conduction_bottom_at": "Γ", "valence_spin_splitting_meV": 0, "valence_spin_splitting_coefficient_α_eV_Å": 0, "conduction_spin_splitting_meV": 0, "conduction_spin_splitting_coefficient_α_eV_Å": 0}, "ground_state": {"method": "r²SCAN", "program": "dft", "energy_above_hull_meV_per_atom": 0, "magnetic_order": "none"}, "notes_on_the_results": {"notes": ["Without the coupling, neither edge is a threefold level that lies clear of the other bands, so no split-off energy is given."]}, "run_times": {"this_property": ["r²SCAN+SOC single point with band energies (7 atoms, 108 k-points, with a search for the band edges): 7 s on 16 vCPUs (AMD EPYC)."]}}